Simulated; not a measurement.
{"formula": "HgIn4As4Se", "space_group": "R3m", "property": "relaxed structure and formation energy", "method": {"name": "r²SCAN+rVV10", "program": "dft", "known_error": "On compounds with a large volume per atom in our tests, it missed measured formation enthalpies by 0.06 eV per atom and volumes by 1.7% on average. Its competing phases and elements may have used any of our builds. Put on one zero, their energies agreed within 0.13 meV per atom in nine of ten, but about one magnetic run in fifty ended in another state."}, "notes": ["A learned potential took the relaxation's first steps, and DFT finished it. No distortion of lower symmetry was looked for, except any that an order of spins or orbitals brings, so the crystal may be unstable against one.", "The values with spin–orbit coupling rest on a further run, with no atom moved. All the others leave it out.", "The hull is built from a list of measured and predicted phases of these elements, in the same method. Most of those were relaxed by a learned potential and then loosely by DFT, which in a few left the potential's cell as it was.", "A label such as In1 counts that element's sites, in the structure's order.", "Our list of phases has no other structure of this formula, so none was compared."], "caution": "Some of these results are doubtful; see the notes after them.", "values": {"formation_energy_eV_per_atom": -0.343, "energy_above_hull_meV_per_atom": 10, "cohesive_energy_eV_per_atom": 2.97, "band_gap_eV": 0.0, "states_at_fermi_level_per_eV_per_atom": 0.001, "unenhanced_sommerfeld_coefficient_mJ_per_K2_per_mol_of_atoms": 0.003, "density_g_per_cm3": 6.09, "volume_Å3_per_atom": 28.31, "magnetic_order": "none", "formation_energy_with_spin_orbit_eV_per_atom": -0.348, "band_gap_with_spin_orbit_eV": 0.0, "states_at_fermi_level_with_spin_orbit_per_eV_per_atom": 0.0, "dimensions_of_bonding": 3, "is_polar": true, "nearest_neighbours_Å": {"Hg–As": 2.56, "In–Se": 2.6, "In–As": 2.63}, "neighbours": {"Hg": "1 As at 2.56 Å and 3 Se at 2.72 Å [HgAsSe₃ tetrahedron, angles 105 to 114°]", "In1, In2 and In4": "4 As at 2.63 to 2.64 Å [InAs₄ tetrahedron]", "In3": "1 Se at 2.60 Å and 3 As at 2.63 Å [InSeAs₃ tetrahedron]", "As1": "1 Hg at 2.56 Å and 3 In at 2.63 Å", "As2, As3 and As4": "4 In at 2.63 to 2.64 Å", "Se": "1 In at 2.60 Å and 3 Hg at 2.72 Å"}, "lowest_mixture_of_other_formulas": [{"formula": "InAs", "space_group": "F-43m", "share_of_atoms": 0.65, "formation_energy_eV_per_atom": -0.36, "structure_is_from": "the Materials Project"}, {"formula": "HgIn3AsSe4", "space_group": "P1", "share_of_atoms": 0.225, "formation_energy_eV_per_atom": -0.53, "structure_is_by_analogy": true}, {"formula": "Hg", "share_of_atoms": 0.075}, {"formula": "As", "share_of_atoms": 0.05}], "energy_above_that_mixture_meV_per_atom": 10}, "structure": {"cell": {"a": 4.304, "c": 52.931}, "sites": [["Hg", "3a", 0, 0, 0], ["In", "3a", 0, 0, 0.1972], ["In", "3a", 0, 0, 0.3978], ["In", "3a", 0, 0, 0.5965], ["In", "3a", 0, 0, 0.7975], ["As", "3a", 0, 0, 0.0483], ["As", "3a", 0, 0, 0.2471], ["As", "3a", 0, 0, 0.4477], ["As", "3a", 0, 0, 0.8474], ["Se", "3a", 0, 0, 0.6458]], "relaxed_in": "r²SCAN+rVV10", "before_relaxation": {"source": "a calculated one, made by putting other elements into a structure from the Materials Project or the Crystallography Open Database and relaxing it with the learned potential PET-OMat", "space_group": "R3m", "cell": {"a": 4.393, "c": 53.68}, "sites": [["Hg", "3a", 0, 0, 0], ["In", "3a", 0, 0, 0.1973], ["In", "3a", 0, 0, 0.3979], ["In", "3a", 0, 0, 0.5967], ["In", "3a", 0, 0, 0.7976], ["As", "3a", 0, 0, 0.0486], ["As", "3a", 0, 0, 0.2473], ["As", "3a", 0, 0, 0.448], ["As", "3a", 0, 0, 0.8476], ["Se", "3a", 0, 0, 0.646]]}}, "notes_on_the_results": {"notes": ["The states at the Fermi level are averaged over about 0.1 eV. The mesh of k-points doesn't resolve so few, so they and the Sommerfeld coefficient are only rough.", "Through its 1 As and 3 Se, Hg shares corners with 6 Hg (Hg–Se–Hg 105°) and 6 In. Through their 4 As, In1 and In4 each share corners with 12 In (In–As–In 109 to 110°). Through its 4 As, In2 shares corners with 3 Hg and 9 In (In–As–In 109 to 110°). Through its 3 As and 1 Se, In3 shares corners with 3 Hg and 9 In (In–As–In 109 to 110°).", "The formation energy is relative to solid Hg, fcc In, grey As and trigonal Se.", "No moments survive from a start with parallel spins.", "Any gap is under 0.05 eV, as the valence and conduction bands touch or nearly do. They are at most 0.02 eV apart.", "With spin–orbit coupling it has no gap, as the valence and conduction bands touch.", "Its bands, in r²SCAN+rVV10, touch or overlap only slightly, and that functional can close a real gap."]}, "run_times": {"relaxation_and_ground_state": ["The learned potential PET-MAD, first guess at the structure, which DFT may not use (10 atoms): 11 s on 4 vCPUs (Intel Xeon).", "r²SCAN+rVV10 single point, 3 runs (10 atoms): from 14 s (128 k-points, light settings) to 23 s (128 k-points, spin-polarised, light settings) on 4 vCPUs (AMD EPYC), summing to 54 s.", "r²SCAN+rVV10 single point (10 atoms, 361 k-points): 12 s on 16 vCPUs (AMD EPYC).", "r²SCAN+rVV10 relaxation (10 atoms, 169 k-points, 5 steps): 15 s on 16 vCPUs (AMD EPYC).", "r²SCAN+rVV10 single point with band energies, 2 runs (10 atoms, 196 k-points): 12 s (bands at 88 k-points) and 36 s (bands at 280 k-points) on 16 vCPUs (AMD EPYC).", "r²SCAN+rVV10 single point with band energies (10 atoms, 196 k-points, bands at 3 k-points): 21 s on 4 vCPUs (AMD EPYC).", "r²SCAN+rVV10 single point with density of states (10 atoms, 100 k-points, 800-point k-mesh for the density of states): 21 s on 16 vCPUs (AMD EPYC).", "r²SCAN+rVV10+SOC single point with density of states (10 atoms, 100 k-points, 800-point k-mesh for the density of states): 80 s on 16 vCPUs (AMD EPYC).", "r²SCAN+rVV10+SOC single point with band energies, 2 runs (10 atoms, 100 k-points): 13 s (bands at 7 k-points) and 50 s (with a search for the band edges over many further k-points) on 16 vCPUs (AMD EPYC).", "Together these used 69 vCPU-minutes."]}}